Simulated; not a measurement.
{"formula": "V2Ir3Pt3", "space_group": "P-6m2", "property": "magnetic ground state among collinear orders", "method": {"name": "r²SCAN", "program": "dft", "known_error": "On metals of V to Ni other than oxides and halides in our tests, it told rightly whether a magnet has a net moment or is an antiferromagnet in 82 of 96, made strong magnets' net moments 14% too large on average, and gave moments to 13 of 22 that have no magnetic order. Its competing phases and elements may have used any of our builds. Put on one zero, their energies agreed within 0.13 meV per atom in nine of ten, but about one magnetic run in fifty ended in another state."}, "notes": ["The moments are spins alone, and a site's is that within a sphere whose radius is about 0.4 of its atom's shortest bond.", "A label such as V1 counts that element's sites, in the structure's order.", "The values with spin–orbit coupling rest on a further run, with no atom moved and the spins started along c. All the others leave it out.", "The polarisation is averaged over about 0.1 eV.", "Moments that are too large can reverse the polarisation's sign, as they do in iron.", "In our tests r²SCAN made most magnetic metals' net moments too large, a few by over half. A weak moment can be several times too large, and even a large one may not be real."], "caution": "Some of these results are doubtful; see the notes after them.", "structure": {"cell": {"a": 5.482, "c": 4.363}, "sites": [["V", "1a", 0, 0, 0], ["V", "1d", "1/3", "2/3", 0.5], ["Ir", "3j", 0.4984, 0.5016, 0], ["Pt", "3k", 0.834, 0.166, 0.5]], "relaxed_in": "r²SCAN", "starting_structure": "a calculated one from the Open Quantum Materials Database"}, "values": {"magnetic_order": "ferromagnetic", "kind_of_order_is_decided_in_this_method": false, "net_moment_μB_per_formula_unit": 0.7, "magnetisation_T": 0.072, "site_moments_μB": {"V1": 0.79, "V2": 0.14, "Ir": -0.08}, "spin_polarisation_at_fermi_level_percent": 13, "with_spin_orbit": {"sizes_of_spin_moments_μB": {"V": {"from": 0.1, "to": 0.77}}, "net_spin_moment_μB_per_formula_unit": 0.69}, "without_it_on_the_same_k_points": {"sizes_of_spin_moments_μB": {"V": {"from": 0.12, "to": 0.82}}, "net_spin_moment_μB_per_formula_unit": 0.75}, "list_of_orders": [{"order": "spins opposed in all of the V1–V1 pairs at 4.36 Å and none at 5.48 Å", "energy_meV_per_magnetic_atom": -1.0}, {"order": "parallel spins", "energy_meV_per_magnetic_atom": 0}, {"order": "spins opposed in half of the V1–V1 pairs at 4.36 Å and none at 5.48 Å", "energy_meV_per_magnetic_atom": 1.9}, {"order": "spins opposed in none of the V1–V1 pairs at 4.36 Å and 1/3 at 5.48 Å (0.6 μB on V)", "energy_meV_per_magnetic_atom": 14.0}]}, "ground_state": {"method": "r²SCAN", "program": "dft", "energy_above_hull_meV_per_atom": 73}, "notes_on_the_results": {"notes": ["By their coarse meshes of k-points, the list's energies can be several meV off.", "The magnetic order is undecided, since the lowest states are too close to rank with confidence. One of them has opposed spins and no net moment, and the values are for another.", "This is the lowest state found from seven collinear starts. The list's distances and energies, per magnetic atom, are from rougher runs with fewer k-points, on the structure relaxed from parallel spins. With the two compared states relaxed and with the full k-points, the best other state lies 0.4 meV per magnetic atom higher. The list leaves out further states, from +26 up. The atoms that count as magnetic here are half of the V."]}}